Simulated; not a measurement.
{"formula": "FePd2Au3", "space_group": "P-1", "property": "relaxed structure and formation energy", "method": {"name": "r²SCAN", "program": "our DFT code", "known_error": "On magnetic metals in our tests, it missed measured formation enthalpies by 0.08 eV per atom and volumes by 2% on average. Its competing phases and elements may have used any of our builds. Put on one zero, their energies agreed within 0.13 meV per atom in nine of ten, but about one magnetic run in fifty ended in another state."}, "notes": ["A learned potential took the relaxation's first steps, and DFT finished it. No distortion of lower symmetry was looked for, except any that an order of spins or orbitals brings, so the crystal may be unstable against one.", "The values with spin–orbit coupling rest on a further run, with no atom moved and the spins started along c. All the others leave it out. In our tests on six compounds, our DFT code and VASP differed by 0.01 eV per atom on average in the coupling's effect on the formation energy.", "The hull is built from a list of measured and predicted phases of these elements, in the same method. Most of those were relaxed by a learned potential and then loosely by DFT, which in a few left the potential's cell as it was.", "In our tests the cohesive energies of 22 transition metals missed by 0.4 eV per atom on average, and a compound carries its elements' errors in proportion.", "The states at the Fermi level are averaged over about 0.1 eV.", "A label such as Pd1 counts that element's sites, in the structure's order.", "The formation energy is relative to ferromagnetic bcc Fe, fcc Pd (ferromagnetic in r²SCAN, unlike the real metal; the moments lower that metal by about 10 meV per Pd atom) and fcc Au.", "Our list of phases has no other structure of this formula, so none was compared.", "r²SCAN puts the magnetic metals Cr, Fe and Co too low in energy beside many of their compounds, so one that has been made can seem unstable, most of all where that element is among its competing phases. In our tests, the formation energies of CoSb, Co₂P, Zr₂Co, HfCo₂, FeGe, FeSi and Cr₃Si lay about 0.1 to 0.2 eV per atom above measured ones, but those of Pt's alloys with Cr or Fe (CrPt₃, FePt, FePt₃ and Fe₃Pt) lay about as far below.", "r²SCAN can give a metal moments that are too large, or that the real one lacks, and can choose the wrong order."], "caution": "Some of these results are doubtful; see the notes after them.", "structure": {"cell": {"a": 4.891, "b": 6.295, "c": 6.351, "alpha": 83.28, "beta": 81.8, "gamma": 81.7}, "sites": [["Fe", "2i", 0.1177, 0.3003, 0.4634], ["Pd", "2i", 0.1239, 0.6201, 0.1414], ["Pd", "2i", 0.3745, 0.8766, 0.3812], ["Au", "2i", 0.1191, 0.9637, 0.7832], ["Au", "2i", 0.368, 0.5424, 0.7042], ["Au", "2i", 0.3739, 0.2114, 0.0457]], "relaxed_in": "r²SCAN", "before_relaxation": {"source": "a calculated one from the Alexandria database", "space_group": "P-1", "cell": {"a": 4.935, "b": 6.357, "c": 6.372, "alpha": 83.57, "beta": 82.3, "gamma": 82.1}, "sites": [["Fe", "2i", 0.116, 0.3019, 0.465], ["Pd", "2i", 0.124, 0.6204, 0.1408], ["Pd", "2i", 0.3762, 0.8754, 0.381], ["Au", "2i", 0.1176, 0.9637, 0.7823], ["Au", "2i", 0.3677, 0.5416, 0.704], ["Au", "2i", 0.3739, 0.2113, 0.0475]]}}, "values": {"formation_energy_eV_per_atom": -0.082, "energy_above_hull_meV_per_atom": 32, "cohesive_energy_eV_per_atom": 3.94, "band_gap_eV": 0.0, "states_at_fermi_level_per_eV_per_atom": 0.45, "unenhanced_sommerfeld_coefficient_mJ_per_K2_per_mol_of_atoms": 1.06, "density_g_per_cm3": 14.98, "volume_Å3_per_atom": 15.88, "magnetic_order": "antiferromagnetic", "kind_of_order_is_decided_in_this_method": false, "net_moment_μB_per_formula_unit": 0.0, "formation_energy_with_spin_orbit_eV_per_atom": -0.092, "band_gap_with_spin_orbit_eV": 0.0, "states_at_fermi_level_with_spin_orbit_per_eV_per_atom": 0.46, "dimensions_of_bonding": 3, "is_polar": false, "nearest_neighbours_Å": {"Fe–Fe": 2.67, "Fe–Pd": 2.69, "Fe–Au": 2.75, "Pd–Au": 2.76}, "neighbours": {"Fe": "1 Fe at 2.67 Å, 5 Pd at 2.69 to 2.85 Å and 6 Au at 2.75 to 2.87 Å [cuboctahedron]", "Pd1": "2 Fe at 2.69 and 2.70 Å, 8 Au at 2.76 to 2.95 Å and 2 Pd at 2.85 and 2.96 Å [cuboctahedron]", "Pd2": "7 Au at 2.76 to 2.89 Å, 2 Pd at 2.80 and 2.85 Å and 3 Fe (1 at 2.80, 1 at 2.83 and 1 at 2.85 Å) [cuboctahedron]", "Au1": "5 Pd at 2.76 to 2.95 Å, 2 Fe at 2.76 and 2.87 Å and 5 Au at 2.82 to 2.92 Å [cuboctahedron]", "Au2": "3 Fe (1 at 2.75, 1 at 2.79 and 1 at 2.85 Å), 5 Pd at 2.76 to 2.93 Å and 4 Au at 2.80 to 2.87 Å [cuboctahedron]", "Au3": "5 Pd at 2.78 to 2.89 Å, 6 Au at 2.82 to 2.92 Å and 1 Fe at 2.85 Å [cuboctahedron]"}, "lowest_mixture_of_other_formulas": [{"formula": "PdAu3", "space_group": "P4/mmm", "share_of_atoms": 0.533, "formation_energy_eV_per_atom": -0.094, "structure_is_by_analogy": true}, {"formula": "FePd2Au", "space_group": "P4/mmm", "share_of_atoms": 0.4, "formation_energy_eV_per_atom": -0.16, "structure_is_from": "OQMD"}, {"formula": "Fe", "share_of_atoms": 0.067}], "energy_above_that_mixture_meV_per_atom": 32}, "notes_on_the_results": {"notes": ["The magnetic order is undecided, since the lowest states are too close to rank with confidence."]}, "run_times": {"relaxation_and_ground_state": ["The learned potential PET-OMat, first guess at the structure, which DFT may not use (12 atoms): 10 s on 4 vCPUs (AMD EPYC).", "Our DFT code, r²SCAN single point (12 atoms, 45 k-points, spin-polarised): 23 s on 4 vCPUs (AMD EPYC).", "Our DFT code, r²SCAN single point, 23 runs: from 12 s (12 atoms, 240 k-points, light settings) to 99 s (48 atoms, 63 k-points, spin-polarised, light settings) on 16 vCPUs, summing to 19 min.", "Our DFT code, r²SCAN relaxation, 5 runs (spin-polarised): from 42 s (12 atoms, 200 k-points, 5 steps) to 3.0 min (24 atoms, 120 k-points, 6 steps) on 16 vCPUs, summing to 9.1 min.", "Our DFT code, r²SCAN single point with band energies, 2 runs (24 atoms, 240 k-points, bands at 164 k-points, spin-polarised): 2.6 to 3.9 min each on 16 vCPUs.", "Our DFT code, r²SCAN single point with density of states (24 atoms, 60 k-points, 480-point k-mesh for the density of states, spin-polarised): 1.9 min on 16 vCPUs (AMD EPYC).", "Our DFT code, r²SCAN+SOC single point with density of states (24 atoms, 60 k-points, 480-point k-mesh for the density of states): 7.5 min on 16 vCPUs (AMD EPYC).", "Together these used 12 vCPU-hours."]}}